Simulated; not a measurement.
{"material": "amorphous SiO₂/largely crystalline HfO₂ with an oxide layer of 50% Ag and 50% Mg", "family": "dipole layers between amorphous silica and largely crystalline hafnia", "design": {"dopant": "Mg", "codopant": "Ag", "share": 50}, "added_cations_1e14_per_cm2": {"Ag": 3.63, "Mg": 3.63}, "method": "Learned potentials made this structure. NEP89 quenched the two films, and PET-MAD relaxed them, and then, with every mass set to 25 u, melted the middle of the stack at 5000 K, held it at 3200 K for 4.5 ps, cooled it to 1400 K in 9 ps and then to 100 K, and relaxed it. r²SCAN at 500 eV (PAW, Γ point, dipole correction) then relaxed it for up to 12 steps, towards 0.12 eV/Å. Atoms tagged 0 stayed where the potentials put them, and those tagged 2 moved as one body. The undoped stacks' and crystalline oxides' values were calculated beforehand in the DFT code, with the same PAW files. A threshold shift is the vacuum step of a blank, which is the same stack with a layer of HfO₂, less this stack's.", "check_against_measurements": "This method missed its check: for six elements, differences between mean shifts were 0.32 V off, where 0.25 was allowed and predicting no change gives 0.44. That supports a large change's direction, and not its size. The other quantities are unchecked. No measured shift was compared for Ag.", "limits": "There is no silicon channel, gate metal or fixed charge, and the layer was put at the interface by hand. The potentials have no explicit long-range electrostatics. PET-MAD's energies favour large dipoles more than r²SCAN's do, so it probably exaggerates differences between layers. The slab's free faces can set its gap. The melt's height is fixed by an assumed volume for each oxide, which the added thickness mostly repeats.", "note": "This is one small glass. Its step scatters from glass to glass by 0.6 to 1.2 V, depending on the layer, so only the mean of many is a prediction. A state's shares are as the DFT code divides it among the atoms, and another division would give other shares.", "zero_of_the_shifts": "The blank only adds HfO₂ to HfO₂, which should shift nothing, yet its vacuum step lies 0.26 ± 0.05 V from that of the stack with no layer, for an unknown cause. So the zero of these shifts is unsure by about that much, and those from the blank were mostly more negative than the measured ones.", "threshold_shift_of_all_cells_V": {"mean": -0.776, "standard_error": 0.081, "cells": 123, "mean_from_the_stack_with_no_layer": -0.506}, "r2SCAN": {"vacuum_step_hafnia_less_silica_eV": 0.009, "slab_gap_eV": 1.874, "highest_filled_state_shares": {"Si": 0.0, "O": 0.43, "Hf": 0.04, "Mg": 0.0, "Ag": 0.53}, "lowest_empty_state_shares": {"Si": 0.05, "O": 0.38, "Hf": 0.01, "Mg": 0.04, "Ag": 0.52}, "threshold_shift_V": -2.031, "largest_force_left_eV_per_angstrom": 0.068, "dopants": {"Ag": {"effective_coordination_number": 2.52, "oxygen_bond_angstrom": 2.254, "share_of_its_oxygens_on_Si": 0.5, "share_of_its_oxygens_on_Hf": 0.6}, "Mg": {"effective_coordination_number": 3.52, "oxygen_bond_angstrom": 1.97, "share_of_its_oxygens_on_Si": 0.87, "share_of_its_oxygens_on_Hf": 0.27}}, "Si_O_Si_bridges": 39, "oxygens_on_one_Si": 18, "O_O_bonds": 0}, "structure_from_the_learned_potentials": {"cell_angstrom": [10.5, 10.5, 28.0], "elements": "Si O Si O Si O Si Si O O O Si O Si O O O Si O O O O Si O Si O O O O Si O O O O O O Si Si Si Si Si O O O O O Si O O O O O O O O O Si O O O Si Si O O O Si O Si O O Si Si O O Hf Hf O O Hf O Hf O O O O Hf Hf O Hf O Hf O O Hf O O O O O Hf O Hf O O O O Hf O O O O Hf O O Hf O O Hf Hf O O Hf O Hf Hf O Hf O O O Hf O O O Hf O O O O O O Hf Hf O O Mg Mg Ag O O O Ag Mg Ag O Ag O Mg", "tags": "01010000111111011111110110011001001011101000011110000010000101001101001012122112212112211222111221112121111122121111221112221212122122122212122211111111111111", "positions_angstrom": [[3.743, 9.258, 7.159], [4.172, 3.403, 11.161], [0.996, 9.025, 6.318], [2.795, 3.486, 13.619], [5.669, 6.847, 7.326], [3.729, 0.395, 7.373], [1.188, 6.043, 5.999], [9.689, 3.949, 5.767], [9.338, 9.695, 14.214], [2.223, 5.139, 11.646], [4.433, 5.436, 13.0], [8.713, 1.478, 9.242], [8.55, 0.419, 10.481], [1.922, 5.509, 10.11], [6.398, 7.084, 8.751], [6.29, 7.152, 13.031], [8.582, 1.756, 14.863], [5.318, 6.375, 14.033], [0.499, 4.723, 9.781], [6.015, 9.969, 10.458], [4.363, 7.497, 14.813], [2.31, 2.315, 9.501], [3.985, 4.706, 6.12], [6.821, 3.051, 16.286], [1.796, 10.452, 11.864], [5.349, 4.508, 5.194], [6.988, 3.467, 7.028], [9.189, 2.799, 9.948], [3.43, 0.06, 12.002], [10.188, 5.199, 8.433], [9.614, 4.097, 7.394], [0.935, 1.285, 11.71], [8.946, 6.193, 8.717], [3.477, 3.138, 6.358], [1.611, 7.088, 9.87], [4.702, 2.614, 8.44], [3.446, 4.339, 12.398], [7.808, 7.305, 12.478], [3.573, 3.244, 9.545], [4.295, 1.884, 7.056], [8.356, 3.082, 15.758], [2.595, 9.152, 6.01], [4.532, 5.652, 7.37], [8.241, 4.316, 5.062], [0.747, 9.041, 7.929], [3.12, 4.814, 9.269], [0.433, 9.604, 14.45], [8.221, 8.62, 9.492], [7.857, 8.91, 12.063], [8.18, 1.117, 6.024], [0.695, 7.567, 5.651], [9.844, 1.242, 8.033], [0.072, 10.287, 5.83], [0.232, 5.026, 5.181], [1.808, 9.615, 10.383], [2.716, 5.594, 5.595], [6.854, 4.629, 5.876], [5.634, 1.477, 6.243], [7.288, 1.22, 8.434], [8.973, 6.806, 13.388], [9.772, 1.103, 6.382], [7.607, 9.613, 10.638], [5.046, 8.304, 6.823], [3.22, 8.6, 8.552], [7.744, 6.513, 11.012], [7.837, 7.048, 9.51], [6.85, 6.189, 6.386], [1.678, 8.553, 9.179], [0.929, 5.877, 7.61], [10.278, 2.436, 5.583], [2.235, 4.214, 15.039], [7.044, 1.832, 6.938], [1.306, 2.372, 18.27], [3.048, 2.994, 20.925], [0.538, 8.164, 17.642], [1.799, 6.486, 22.512], [5.903, 4.74, 22.936], [6.956, 8.369, 15.5], [5.315, 8.311, 16.593], [0.653, 4.737, 22.938], [1.8, 2.988, 22.512], [4.405, 2.812, 17.304], [8.298, 2.988, 20.926], [4.304, 8.289, 19.3], [1.376, 5.553, 14.658], [9.711, 8.236, 21.408], [7.05, 2.989, 22.512], [10.295, 6.378, 17.004], [3.045, 3.117, 18.806], [0.655, 8.237, 22.932], [4.462, 8.24, 21.407], [5.577, 9.99, 21.122], [9.622, 4.455, 19.186], [7.85, 10.126, 15.432], [1.258, 10.155, 17.782], [0.655, 1.239, 22.935], [8.297, 6.491, 20.925], [9.417, 1.236, 19.321], [9.12, 4.468, 15.513], [3.233, 6.544, 18.76], [3.096, 4.742, 22.884], [5.456, 4.602, 16.805], [0.325, 6.485, 21.122], [5.982, 0.534, 15.424], [6.877, 4.563, 18.36], [4.23, 4.747, 19.29], [8.264, 10.161, 18.816], [9.406, 8.454, 19.021], [0.328, 2.989, 21.122], [3.046, 9.988, 20.924], [1.68, 8.059, 19.282], [9.712, 4.736, 21.409], [1.898, 4.938, 18.363], [5.081, 6.561, 17.51], [0.367, 1.248, 16.899], [3.515, 4.784, 15.867], [8.347, 1.242, 22.883], [1.798, 9.987, 22.509], [2.97, 9.751, 18.828], [1.23, 9.458, 13.013], [3.959, 1.136, 19.192], [9.712, 1.239, 21.408], [5.904, 1.238, 22.937], [7.048, 6.489, 22.511], [5.433, 1.061, 17.329], [3.097, 8.239, 22.882], [0.162, 4.466, 17.456], [3.096, 1.24, 22.877], [2.575, 7.563, 17.118], [8.344, 4.74, 22.88], [4.462, 4.74, 21.408], [6.874, 1.422, 18.698], [8.347, 8.239, 22.884], [8.296, 9.99, 20.926], [8.057, 3.082, 18.881], [5.576, 2.989, 21.123], [3.047, 6.489, 20.925], [5.905, 8.241, 22.935], [4.119, 9.969, 17.113], [0.323, 9.988, 21.122], [9.202, 10.354, 16.951], [4.464, 1.239, 21.406], [7.05, 9.989, 22.513], [5.576, 6.491, 21.121], [0.961, 0.476, 15.161], [2.454, 7.074, 15.258], [0.58, 2.595, 10.293], [7.764, 6.633, 18.664], [9.267, 2.71, 17.183], [6.644, 9.632, 17.68], [1.219, 3.26, 15.909], [4.639, 0.354, 13.777], [9.942, 6.147, 14.864], [9.904, 1.697, 13.162], [0.77, 8.302, 15.373], [5.642, 1.605, 11.09], [6.074, 5.464, 15.117], [4.13, 9.675, 10.413]]}, "structure_after_r2SCAN": {"cell_angstrom": [10.5, 10.5, 28.0], "elements": "Si O Si O Si O Si Si O O O Si O Si O O O Si O O O O Si O Si O O O O Si O O O O O O Si Si Si Si Si O O O O O Si O O O O O O O O O Si O O O Si Si O O O Si O Si O O Si Si O O Hf Hf O O Hf O Hf O O O O Hf Hf O Hf O Hf O O Hf O O O O O Hf O Hf O O O O Hf O O O O Hf O O Hf O O Hf Hf O O Hf O Hf Hf O Hf O O O Hf O O O Hf O O O O O O Hf Hf O O Mg Mg Ag O O O Ag Mg Ag O Ag O Mg", "tags": "01010000111111011111110110011001001011101000011110000010000101001101001012122112212112211222111221112121111122121111221112221212122122122212122211111111111111", "positions_angstrom": [[3.743, 9.258, 7.159], [4.159, 3.318, 11.087], [0.996, 9.025, 6.318], [2.88, 3.424, 13.545], [5.669, 6.847, 7.326], [3.729, 0.395, 7.373], [1.188, 6.043, 5.999], [9.689, 3.949, 5.767], [9.346, 9.601, 13.897], [2.225, 5.064, 11.582], [4.501, 5.363, 12.784], [8.704, 1.467, 9.247], [8.532, 0.402, 10.481], [1.927, 5.482, 10.07], [6.398, 7.084, 8.751], [6.37, 7.002, 13.04], [8.188, 1.57, 14.479], [5.318, 6.209, 13.931], [0.495, 4.707, 9.759], [5.996, 10.024, 10.38], [4.326, 7.329, 14.631], [2.28, 2.29, 9.42], [3.985, 4.706, 6.12], [6.786, 2.867, 16.251], [1.805, 10.501, 11.835], [5.349, 4.508, 5.194], [6.988, 3.467, 7.028], [9.166, 2.8, 9.938], [3.43, 0.195, 11.881], [10.188, 5.199, 8.433], [9.614, 4.097, 7.394], [0.904, 1.298, 11.664], [8.946, 6.193, 8.717], [3.477, 3.138, 6.358], [1.626, 7.07, 9.85], [4.702, 2.614, 8.44], [3.463, 4.268, 12.303], [7.828, 7.252, 12.429], [3.552, 3.207, 9.512], [4.295, 1.884, 7.056], [8.191, 2.888, 15.42], [2.595, 9.152, 6.01], [4.532, 5.652, 7.37], [8.241, 4.316, 5.062], [0.747, 9.041, 7.929], [3.105, 4.778, 9.212], [0.378, 9.572, 14.366], [8.218, 8.618, 9.488], [7.699, 8.88, 12.038], [8.18, 1.117, 6.024], [0.695, 7.567, 5.651], [9.844, 1.242, 8.033], [0.072, 10.287, 5.83], [0.232, 5.026, 5.181], [1.798, 9.609, 10.38], [2.716, 5.594, 5.595], [6.854, 4.629, 5.876], [5.634, 1.477, 6.243], [7.288, 1.22, 8.434], [9.091, 6.832, 13.233], [9.772, 1.103, 6.382], [7.557, 9.611, 10.608], [5.046, 8.304, 6.823], [3.22, 8.6, 8.552], [7.74, 6.478, 10.97], [7.837, 7.048, 9.495], [6.85, 6.189, 6.386], [1.676, 8.545, 9.186], [0.929, 5.877, 7.61], [10.278, 2.436, 5.583], [2.221, 4.253, 14.865], [7.044, 1.832, 6.938], [1.177, 2.183, 17.953], [2.956, 2.661, 20.617], [0.396, 7.809, 17.418], [1.707, 6.153, 22.204], [5.81, 4.408, 22.627], [6.85, 8.256, 15.424], [5.167, 8.092, 16.476], [0.56, 4.404, 22.63], [1.707, 2.656, 22.203], [4.288, 2.525, 17.025], [8.205, 2.655, 20.618], [4.179, 7.984, 19.019], [1.479, 5.584, 14.282], [9.619, 7.903, 21.099], [6.957, 2.656, 22.204], [10.288, 6.03, 16.64], [2.953, 2.818, 18.532], [0.562, 7.904, 22.624], [4.369, 7.908, 21.099], [5.484, 9.657, 20.814], [9.48, 4.146, 18.928], [7.725, 9.959, 14.972], [1.018, 9.799, 17.693], [0.562, 0.906, 22.626], [8.204, 6.159, 20.617], [9.374, 0.87, 18.917], [8.85, 4.206, 14.874], [3.148, 6.227, 18.469], [3.003, 4.409, 22.576], [5.345, 4.359, 16.697], [0.233, 6.152, 20.814], [5.856, 0.345, 15.289], [6.731, 4.372, 18.28], [4.172, 4.416, 18.943], [8.011, 9.836, 18.553], [9.242, 8.148, 18.663], [0.235, 2.656, 20.813], [2.953, 9.655, 20.616], [1.544, 7.65, 19.022], [9.62, 4.404, 21.1], [1.784, 4.657, 18.298], [5.044, 6.315, 17.345], [0.025, 0.884, 17.026], [3.412, 4.723, 15.861], [8.254, 0.909, 22.575], [1.706, 9.654, 22.201], [2.817, 9.386, 18.528], [1.372, 9.514, 13.04], [3.831, 0.824, 18.901], [9.62, 0.906, 21.1], [5.811, 0.906, 22.629], [6.955, 6.157, 22.202], [5.273, 0.761, 17.199], [3.004, 7.906, 22.574], [0.164, 4.18, 17.285], [3.004, 0.908, 22.569], [2.572, 7.432, 16.895], [8.251, 4.407, 22.572], [4.369, 4.407, 21.1], [6.78, 1.145, 18.507], [8.255, 7.906, 22.576], [8.204, 9.657, 20.618], [7.9, 2.864, 18.527], [5.483, 2.656, 20.815], [2.954, 6.156, 20.617], [5.812, 7.909, 22.626], [3.909, 9.74, 16.811], [0.231, 9.655, 20.814], [8.788, 10.137, 16.647], [4.372, 0.906, 21.098], [6.958, 9.656, 22.205], [5.483, 6.158, 20.812], [0.674, 0.438, 15.192], [2.377, 7.142, 14.987], [0.57, 2.605, 10.258], [7.566, 6.466, 18.377], [9.18, 2.56, 16.805], [6.268, 9.324, 17.745], [1.102, 3.395, 15.625], [4.574, 0.39, 13.661], [9.949, 5.785, 14.554], [9.783, 1.674, 13.035], [0.7, 8.263, 15.271], [5.792, 1.639, 11.331], [5.967, 5.202, 14.991], [4.118, 9.788, 10.325]]}, "run_times": ["melt and quench of 2 cells with the learned potential PET-MAD, 64 runs (158 atoms): 2,712 to 5,168 s each on 4 vCPUs (AMD EPYC, Intel Xeon).", "r²SCAN relaxation, 124 runs (158 atoms): 103 to 993 s each on 16 vCPUs (AMD EPYC, Intel Xeon).", "HSE06 single point, 3 runs (158 atoms): 887 to 1,082 s each on 16 vCPUs (Intel Xeon)."]}